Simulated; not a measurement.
{"formula": "KSnO(AsO4)", "space_group": "Pna2_1", "property": "relaxed structure and formation energy", "method": {"name": "r²SCAN", "program": "dft", "known_error": "On oxides and halides in our tests, it missed measured formation enthalpies by 0.07 eV per atom and volumes by 1% on average. Its competing phases and elements may have used any of our builds. Put on one zero, their energies agreed within 0.13 meV per atom in nine of ten, but about one magnetic run in fifty ended in another state."}, "notes": ["A learned potential took the relaxation's first steps, and DFT finished it. No distortion of lower symmetry was looked for, except any that an order of spins or orbitals brings, so the crystal may be unstable against one.", "The values with spin–orbit coupling rest on a further run, with no atom moved. All the others leave it out.", "The hull is built from a list of measured and predicted phases of these elements, in the same method. Most of those were relaxed by a learned potential and then loosely by DFT, which in a few left the potential's cell as it was.", "A label such as K1 counts that element's sites, in the structure's order.", "Our list of phases has no other structure of this formula, so none was compared.", "The gap in r²SCAN is typically 20 to 30% too narrow, by our tests."], "values": {"formation_energy_eV_per_atom": -1.779, "energy_above_hull_meV_per_atom": 0, "cohesive_energy_eV_per_atom": 4.43, "band_gap_eV": 3.16, "gap_is_direct": true, "least_direct_gap_eV": 3.16, "density_g_per_cm3": 4.18, "volume_Å3_per_atom": 15.55, "magnetic_order": "none", "formation_energy_with_spin_orbit_eV_per_atom": -1.776, "band_gap_with_spin_orbit_eV": 3.16, "least_direct_gap_with_spin_orbit_eV": 3.16, "dimensions_of_bonding": 3, "is_polar": true, "nearest_neighbours_Å": {"As–O": 1.68, "Sn–O": 1.99, "K–O": 2.73}, "neighbours": {"K1": "9 O at 2.79 to 3.24 Å", "K2": "8 O at 2.73 to 3.08 Å", "Sn1 and Sn2": "6 O at 1.99 to 2.13 Å [SnO₆ octahedron, angles 79 to 99°]", "As1 and As2": "4 O at 1.68 to 1.70 Å [AsO₄ tetrahedron, angles 102 to 116°]", "O1, O4 and O10": "1 As at 1.69 Å, 1 Sn at 2.08 to 2.12 Å (As–O–Sn 126 to 129°) and 2 K at 2.80 to 3.08 Å", "O2, O3 and O9": "1 As at 1.69 to 1.70 Å, 1 Sn at 2.08 to 2.13 Å (As–O–Sn 127 to 129°) and 2 K (1 at 2.73 to 2.87 and 1 at 3.16 to 3.24 Å)", "O5": "1 As at 1.68 Å, 1 Sn at 2.09 Å (As–O–Sn 127°) and 1 K at 3.12 Å", "O6": "1 As at 1.68 Å and 1 Sn at 2.08 Å (As–O–Sn 130°)", "O7 and O8": "2 Sn at 1.99 to 2.00 Å (132° apart) and 2 K at 2.75 to 3.06 Å"}, "shortest_distances_of_other_pairs_Å": {"K–As": 3.49, "Sn–Sn": 3.63, "K–Sn": 3.63}, "lowest_mixture_of_other_formulas": [{"formula": "K2Sn(AsO4)2", "space_group": "P-3", "share_of_atoms": 0.812, "formation_energy_eV_per_atom": -1.741, "structure_is_by_analogy": true}, {"formula": "SnO2", "space_group": "P4_2/mnm", "share_of_atoms": 0.188, "formation_energy_eV_per_atom": -1.869, "structure_is_from": "the Materials Project"}], "energy_above_that_mixture_meV_per_atom": -14}, "structure": {"cell": {"a": 13.475, "b": 6.71, "c": 11.004}, "sites": [["K", "4a", 0.1125, 0.1908, 0], ["K", "4a", 0.1306, 0.7749, 0.2615], ["Sn", "4a", 0.125, 0.5003, 0.5576], ["Sn", "4a", 0.2504, 0.2544, 0.3067], ["As", "4a", 0.0018, 0.6663, 0.8085], ["As", "4a", 0.1777, 0.0028, 0.5552], ["O", "4a", 0.0099, 0.4934, 0.4266], ["O", "4a", 0.0096, 0.5207, 0.683], ["O", "4a", 0.0974, 0.1837, 0.2874], ["O", "4a", 0.101, 0.8087, 0.5283], ["O", "4a", 0.099, 0.8203, 0.8295], ["O", "4a", 0.1023, 0.1969, 0.5824], ["O", "4a", 0.2227, 0.4748, 0.4223], ["O", "4a", 0.2309, 0.5446, 0.6803], ["O", "4a", 0.2413, 0.4691, 0.1702], ["O", "4a", 0.2466, 0.5253, 0.9333]], "relaxed_in": "r²SCAN", "before_relaxation": {"source": "a calculated one from the Materials Project", "space_group": "Pna2_1", "cell": {"a": 13.704, "b": 6.82, "c": 11.145}, "sites": [["K", "4a", 0.1121, 0.1895, 0], ["K", "4a", 0.13, 0.7753, 0.2631], ["Sn", "4a", 0.126, 0.4998, 0.5625], ["Sn", "4a", 0.2498, 0.2539, 0.311], ["As", "4a", 0.0023, 0.6661, 0.8137], ["As", "4a", 0.1772, 0.0023, 0.5599], ["O", "4a", 0.0101, 0.4949, 0.4323], ["O", "4a", 0.0109, 0.5168, 0.6887], ["O", "4a", 0.0966, 0.1828, 0.2906], ["O", "4a", 0.0999, 0.808, 0.533], ["O", "4a", 0.0996, 0.8209, 0.8357], ["O", "4a", 0.1014, 0.1967, 0.5879], ["O", "4a", 0.2233, 0.4748, 0.4266], ["O", "4a", 0.2328, 0.5447, 0.684], ["O", "4a", 0.2408, 0.4701, 0.1751], ["O", "4a", 0.247, 0.5233, 0.9368]]}}, "notes_on_the_results": {"notes": ["Through its 6 O, each Sn shares corners with 2 Sn (Sn–O–Sn 132°) and 4 As. Through its 4 O, each As shares corners with 4 Sn. That count leaves out K.", "The formation energy is relative to bcc K, grey Sn, black As (not its usual form) and O₂ molecules.", "The relaxed crystal is itself among the listed phases, one from the Materials Project, and the Materials Project or the COD lists a sample in its space group.", "No moments survive from a start with parallel spins.", "The band gap is direct, at Γ."]}, "run_times": {"relaxation_and_ground_state": ["The learned potential PET-MAD, first guess at the structure, which DFT may not use (64 atoms): 25 s on 4 vCPUs (AMD EPYC).", "r²SCAN single point, 2 runs (64 atoms): 83 s (12 k-points, spin-polarised) and 1.8 min (54 k-points) on 4 vCPUs.", "r²SCAN relaxation (64 atoms, 12 k-points, 5 steps): 67 s on 4 vCPUs (Intel Xeon 6975P-C).", "r²SCAN single point with band energies (64 atoms, 12 k-points, bands at 27 k-points): 2.8 min on 4 vCPUs (AMD EPYC).", "r²SCAN single point with band energies (64 atoms, 12 k-points, bands at 4 k-points): 18 s on 16 vCPUs (AMD EPYC).", "r²SCAN single point (64 atoms, 8 k-points): 39 s on 4 vCPUs (AMD EPYC).", "r²SCAN+SOC single point with band energies (64 atoms, 8 k-points, bands at 11 k-points): 89 s on 16 vCPUs (AMD EPYC).", "Together these used 61 vCPU-minutes."]}}